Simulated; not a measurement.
{"material": "amorphous SiO₂/largely crystalline HfO₂ with an oxide layer of 50% Sc and 50% Ta, at 10.9×10¹⁴ cations/cm²", "family": "thinner and thicker dipole layers between amorphous silica and largely crystalline hafnia", "design": {"dopant": "Ta", "codopant": "Sc", "share": 50, "cations": 12}, "added_cations_1e14_per_cm2": {"Sc": 5.44, "Ta": 5.44}, "method": "Learned potentials made this structure. NEP89 quenched the two films, and PET-MAD relaxed them, and then, with every mass set to 25 u, melted the middle of the stack at 5000 K, held it at 3200 K for 4.5 ps, cooled it to 1400 K in 9 ps and then to 100 K, and relaxed it. r²SCAN at 500 eV (PAW, Γ point, dipole correction) then relaxed it for up to 12 steps, towards 0.12 eV/Å. Atoms tagged 0 stayed where the potentials put them, and those tagged 2 moved as one body. The undoped stacks' and crystalline oxides' values were calculated beforehand in the DFT code, with the same PAW files. A threshold shift is the vacuum step of a blank, which is the same stack with a layer of HfO₂, less this stack's. The blank's layer has as many cations as this one. What HSE06 adds to the blank is taken from a blank with eight. No cell was tested for whether bonds still join the silica to the hafnia.", "check_against_measurements": "At this dose the method failed its check. With La, Al and Y, mean shifts from the blank were 0.37 V off, where predicting no shift gives 0.29, though the three came out in the measured order. From the stack with no layer, which wasn't the check's zero, they were 0.20 V off. The measured values were interpolated or scaled from other doses, and the other elements and quantities are unchecked at this one. Measured with Sc alone, in other stacks: −0.05 V for a whole film of its oxide, with fixed charge taken out (Adachi et al., ECS Transactions 11(4), 157, 2007). Measured with Ta alone, in other stacks: about +0.1 V from a cap of unknown dose (Sato et al., VLSI Symposium 2008).", "limits": "There is no silicon channel, gate metal or fixed charge, and the layer was put at the interface by hand. The potentials have no explicit long-range electrostatics. PET-MAD's energies favour large dipoles more than r²SCAN's do, so it probably exaggerates differences between layers. The slab's free faces can set its gap. The melt's height is fixed by an assumed volume for each oxide, which the added thickness mostly repeats.", "note": "This is one small glass. Its step scatters from glass to glass by 0.6 to 1.2 V, depending on the layer, so only the mean of many is a prediction. A state's shares are as the DFT code divides it among the atoms, and another division would give other shares.", "zero_of_the_shifts": "The blank only adds HfO₂ to HfO₂, which should shift nothing, yet its vacuum step lies 0.41 ± 0.05 V from that of the stack with no layer, for an unknown cause. So the zero of these shifts is unsure by about that much, and those from the blank were mostly more negative than the measured ones. This layer's mean shift is negative from the blank and positive from the stack with no layer, so the calculation doesn't show which way it moves a threshold.", "threshold_shift_of_all_cells_V": {"mean": -0.111, "standard_error": 0.075, "cells": 128, "mean_from_the_stack_with_no_layer": 0.299}, "r2SCAN": {"vacuum_step_hafnia_less_silica_eV": -3.117, "slab_gap_eV": 3.193, "highest_filled_state_shares": {"O": 0.96, "Si": 0.03, "Hf": 0.0, "Ta": 0.0, "Sc": 0.0}, "lowest_empty_state_shares": {"O": 0.39, "Si": 0.0, "Hf": 0.61, "Ta": 0.0, "Sc": 0.0}, "threshold_shift_V": 1.314, "largest_force_left_eV_per_angstrom": 0.119, "dopants": {"Sc": {"effective_coordination_number": 4.74, "oxygen_bond_angstrom": 2.065, "share_of_its_oxygens_on_Si": 0.38, "share_of_its_oxygens_on_Hf": 0.38}, "Ta": {"effective_coordination_number": 4.6, "oxygen_bond_angstrom": 1.913, "share_of_its_oxygens_on_Si": 0.17, "share_of_its_oxygens_on_Hf": 0.42}}, "Si_O_Si_bridges": 41, "oxygens_on_one_Si": 14, "O_O_bonds": 0}, "structure_from_the_learned_potentials": {"cell_angstrom": [10.5, 10.5, 31.0], "elements": "O O Si O O O O O O Si Si O Si Si Si O O O Si O O O Si O O O Si Si O O Si O O O Si O Si O O Si O O O O O Si O Si O Si Si O O Si Si Si O O O O O Si O O O O Si Si O O O O Hf Hf O Hf O O Hf O Hf O O Hf Hf O Hf O Hf O O O O O O Hf O O O O O Hf O Hf O O Hf Hf O O Hf O O O O O O O O O Hf O O O O Hf O O Hf Hf Hf O O Hf O Hf Hf O O O O O Hf O Ta Ta O O O O O O Sc O O O O O O O O O O Sc Sc O Ta Ta O O O O O O O Ta Sc Sc Ta Sc", "tags": "100001000111110101000100000111101001000111011101100111001001000100101010111212121111222121222211111122111121212122212122121122121111222222221122111111111111111111111111111111111111", "positions_angstrom": [[5.0, 4.154, 10.36], [2.27, 1.735, 8.626], [4.449, 5.534, 6.428], [8.019, 7.15, 5.436], [8.524, 3.012, 6.66], [0.829, 4.276, 10.631], [5.318, 6.712, 5.688], [0.569, 9.319, 8.876], [6.514, 10.289, 7.926], [2.808, 0.773, 9.841], [1.525, 7.342, 12.795], [5.945, 8.609, 10.043], [9.22, 1.145, 14.065], [1.369, 0.095, 12.614], [6.81, 8.898, 8.744], [5.734, 0.459, 13.748], [5.598, 1.404, 6.063], [8.341, 9.059, 9.356], [6.651, 0.181, 6.328], [6.735, 7.722, 7.634], [9.37, 0.597, 8.079], [2.402, 0.837, 13.666], [8.494, 4.187, 7.773], [1.124, 5.967, 8.551], [9.398, 8.479, 7.127], [2.342, 7.92, 7.405], [1.857, 1.486, 7.038], [9.687, 4.209, 10.307], [4.069, 1.536, 10.524], [3.516, 4.216, 15.326], [6.409, 1.91, 13.452], [7.057, 4.287, 8.473], [2.86, 6.793, 13.557], [2.818, 5.676, 6.334], [5.484, 4.293, 8.818], [9.924, 5.164, 15.848], [4.62, 2.615, 6.561], [8.17, 0.663, 5.891], [8.886, 5.684, 7.357], [6.249, 7.762, 11.41], [4.77, 8.417, 14.377], [7.028, 8.586, 12.576], [1.88, 10.378, 6.806], [6.921, 6.328, 11.166], [7.993, 1.708, 13.196], [0.786, 5.87, 10.148], [4.791, 5.529, 8.024], [10.154, 5.322, 14.107], [4.709, 7.518, 11.93], [1.972, 9.331, 8.04], [1.638, 6.504, 7.085], [6.155, 3.087, 14.557], [10.37, 0.55, 13.083], [4.466, 7.055, 13.449], [9.27, 1.555, 6.756], [6.573, 7.714, 6.014], [1.486, 6.874, 11.221], [0.367, 1.914, 6.479], [4.869, 4.063, 5.828], [3.405, 3.322, 12.402], [4.868, 2.918, 8.162], [9.285, 6.987, 6.474], [3.149, 9.836, 9.032], [5.404, 5.759, 13.807], [9.59, 3.572, 8.801], [6.321, 9.27, 5.541], [4.49, 2.905, 11.315], [9.541, 9.507, 8.383], [1.744, 0.497, 11.077], [3.066, 2.214, 6.241], [9.858, 6.818, 17.954], [0.346, 6.641, 6.083], [4.723, 4.406, 21.496], [8.586, 4.325, 21.486], [10.081, 0.525, 21.833], [3.125, 0.708, 24.027], [6.666, 0.219, 21.762], [8.375, 9.8, 23.548], [4.703, 9.551, 21.44], [6.624, 7.395, 25.562], [9.929, 1.946, 19.631], [9.294, 1.744, 17.529], [10.108, 5.663, 21.957], [6.598, 1.375, 20.002], [10.125, 5.956, 24.038], [3.121, 4.582, 25.512], [8.378, 3.291, 25.135], [4.857, 5.639, 19.89], [4.876, 8.543, 25.132], [5.683, 7.943, 21.133], [1.376, 7.072, 23.746], [4.874, 1.826, 23.741], [4.875, 7.074, 23.744], [3.123, 9.832, 25.495], [4.26, 8.084, 18.68], [8.582, 9.662, 21.422], [1.283, 0.97, 19.91], [1.533, 3.03, 16.443], [10.313, 8.512, 21.565], [10.306, 3.649, 18.494], [10.123, 7.394, 25.561], [3.125, 5.955, 24.038], [2.953, 8.513, 21.18], [1.484, 4.462, 21.35], [7.284, 4.925, 16.191], [8.472, 0.273, 19.614], [6.624, 5.958, 24.035], [3.195, 1.888, 20.218], [10.129, 2.141, 25.555], [7.066, 6.977, 18.042], [8.375, 8.546, 25.133], [4.794, 0.224, 19.775], [8.38, 4.55, 23.555], [1.379, 1.826, 23.736], [1.37, 9.798, 23.548], [8.054, 2.703, 20.403], [6.627, 9.838, 25.504], [4.932, 6.494, 16.22], [4.88, 9.799, 23.549], [10.13, 4.584, 25.512], [1.316, 9.833, 21.276], [3.125, 2.138, 25.562], [6.648, 5.285, 21.822], [2.796, 6.152, 17.93], [4.87, 4.548, 23.556], [4.874, 3.291, 25.136], [8.437, 5.529, 19.954], [6.625, 4.585, 25.506], [3.18, 6.845, 19.954], [6.706, 6.662, 19.982], [8.114, 0.158, 17.091], [3.185, 5.775, 21.869], [8.374, 7.075, 23.744], [10.127, 0.707, 24.028], [6.625, 2.144, 25.558], [1.375, 8.542, 25.133], [6.625, 0.709, 24.03], [3.127, 7.392, 25.564], [10.124, 9.836, 25.503], [8.376, 1.826, 23.742], [8.482, 0.045, 15.06], [1.317, 6.096, 20.138], [1.378, 3.29, 25.134], [1.375, 4.546, 23.553], [10.256, 3.318, 16.629], [4.776, 0.617, 17.277], [1.149, 8.684, 19.284], [5.931, 2.64, 12.075], [9.757, 9.502, 17.249], [3.077, 0.477, 21.86], [5.053, 4.016, 17.312], [3.053, 3.174, 21.873], [2.378, 3.167, 14.052], [3.726, 9.633, 16.615], [4.375, 1.429, 15.726], [6.538, 1.341, 18.0], [8.551, 3.668, 11.252], [8.175, 8.064, 20.336], [6.331, 9.922, 16.491], [9.769, 2.289, 15.061], [9.648, 5.892, 10.208], [7.996, 7.701, 15.468], [8.667, 5.219, 13.567], [9.972, 6.927, 20.3], [3.115, 3.91, 17.562], [5.212, 2.725, 20.522], [5.39, 4.582, 15.56], [0.514, 8.246, 17.616], [0.768, 4.21, 13.804], [2.475, 3.722, 19.581], [1.825, 7.992, 16.319], [1.554, 8.983, 12.832], [0.275, 6.786, 13.676], [10.38, 3.231, 21.182], [3.587, 1.839, 18.192], [3.701, 7.588, 16.979], [6.867, 9.127, 14.4], [7.288, 4.788, 12.257], [8.222, 6.413, 16.706], [3.943, 10.331, 14.535]]}, "structure_after_r2SCAN": {"cell_angstrom": [10.5, 10.5, 31.0], "elements": "O O Si O O O O O O Si Si O Si Si Si O O O Si O O O Si O O O Si Si O O Si O O O Si O Si O O Si O O O O O Si O Si O Si Si O O Si Si Si O O O O O Si O O O O Si Si O O O O Hf Hf O Hf O O Hf O Hf O O Hf Hf O Hf O Hf O O O O O O Hf O O O O O Hf O Hf O O Hf Hf O O Hf O O O O O O O O O Hf O O O O Hf O O Hf Hf Hf O O Hf O Hf Hf O O O O O Hf O Ta Ta O O O O O O Sc O O O O O O O O O O Sc Sc O Ta Ta O O O O O O O Ta Sc Sc Ta Sc", "tags": "100001000111110101000100000111101001000111011101100111001001000100101010111212121111222121222211111122111121212122212122121122121111222222221122111111111111111111111111111111111111", "positions_angstrom": [[5.035, 4.131, 10.364], [2.27, 1.735, 8.626], [4.449, 5.534, 6.428], [8.019, 7.15, 5.436], [8.524, 3.012, 6.66], [0.895, 4.216, 10.58], [5.318, 6.712, 5.688], [0.569, 9.319, 8.876], [6.514, 10.289, 7.926], [2.823, 0.753, 9.804], [1.687, 7.208, 12.745], [5.917, 8.593, 10.023], [9.253, 0.879, 13.855], [1.459, -0.066, 12.543], [6.81, 8.898, 8.744], [5.758, 0.217, 13.526], [5.598, 1.404, 6.063], [8.338, 9.055, 9.359], [6.651, 0.181, 6.328], [6.735, 7.722, 7.634], [9.37, 0.597, 8.079], [2.419, 0.753, 13.594], [8.494, 4.187, 7.773], [1.124, 5.967, 8.551], [9.398, 8.479, 7.127], [2.342, 7.92, 7.405], [1.857, 1.486, 7.038], [9.742, 4.156, 10.312], [4.107, 1.473, 10.461], [3.67, 4.03, 15.143], [6.492, 1.651, 13.231], [7.057, 4.287, 8.473], [2.968, 6.508, 13.473], [2.818, 5.676, 6.334], [5.484, 4.293, 8.818], [10.052, 4.994, 15.665], [4.62, 2.615, 6.561], [8.17, 0.663, 5.891], [8.886, 5.684, 7.357], [6.27, 7.647, 11.299], [4.798, 8.099, 14.412], [7.081, 8.391, 12.49], [1.88, 10.378, 6.806], [6.923, 6.225, 10.98], [8.049, 1.353, 12.915], [0.834, 5.816, 10.135], [4.791, 5.529, 8.024], [10.246, 5.231, 13.931], [4.752, 7.398, 11.881], [1.972, 9.331, 8.04], [1.638, 6.504, 7.085], [6.347, 2.796, 14.394], [10.417, 0.188, 12.972], [4.567, 6.792, 13.349], [9.27, 1.555, 6.756], [6.573, 7.714, 6.014], [1.595, 6.814, 11.168], [0.367, 1.914, 6.479], [4.869, 4.063, 5.828], [3.491, 3.226, 12.34], [4.868, 2.918, 8.162], [9.285, 6.987, 6.474], [3.149, 9.836, 9.032], [5.554, 5.506, 13.607], [9.59, 3.572, 8.801], [6.321, 9.27, 5.541], [4.554, 2.826, 11.237], [9.541, 9.507, 8.383], [1.776, 0.413, 11.037], [3.066, 2.214, 6.241], [9.991, 6.731, 17.64], [0.346, 6.641, 6.083], [4.816, 4.205, 21.108], [8.717, 4.118, 21.096], [10.184, 0.307, 21.435], [3.243, 0.475, 23.642], [6.788, 0.016, 21.407], [8.493, 9.566, 23.164], [4.829, 9.331, 21.053], [6.742, 7.161, 25.177], [10.067, 1.716, 19.31], [9.37, 1.564, 17.25], [10.224, 5.46, 21.576], [6.714, 1.191, 19.663], [10.242, 5.722, 23.654], [3.239, 4.348, 25.127], [8.496, 3.058, 24.75], [4.991, 5.453, 19.523], [4.994, 8.309, 24.748], [5.861, 7.757, 20.801], [1.494, 6.838, 23.361], [4.991, 1.593, 23.357], [4.993, 6.84, 23.359], [3.241, 9.598, 25.11], [4.401, 7.888, 18.306], [8.694, 9.435, 21.054], [1.422, 0.765, 19.565], [1.626, 2.794, 16.093], [10.443, 8.307, 21.19], [10.532, 3.383, 18.199], [10.241, 7.16, 25.176], [3.243, 5.721, 23.654], [3.101, 8.295, 20.786], [1.603, 4.27, 20.982], [7.445, 4.678, 16.019], [8.551, -0.002, 19.225], [6.742, 5.725, 23.651], [3.312, 1.691, 19.89], [10.247, 1.908, 25.17], [7.209, 6.852, 17.743], [8.493, 8.312, 24.748], [4.923, 0.017, 19.387], [8.498, 4.317, 23.171], [1.497, 1.592, 23.352], [1.488, 9.564, 23.163], [8.196, 2.458, 20.078], [6.745, 9.604, 25.12], [5.167, 6.171, 16.058], [4.998, 9.565, 23.164], [10.248, 4.35, 25.128], [1.457, 9.592, 20.874], [3.243, 1.905, 25.177], [6.769, 5.061, 21.449], [2.941, 5.976, 17.532], [4.988, 4.314, 23.171], [4.992, 3.057, 24.752], [8.57, 5.291, 19.547], [6.743, 4.351, 25.122], [3.301, 6.624, 19.519], [6.836, 6.448, 19.636], [8.237, -0.075, 16.928], [3.294, 5.577, 21.495], [8.491, 6.841, 23.359], [10.245, 0.473, 23.644], [6.743, 1.911, 25.173], [1.493, 8.308, 24.748], [6.743, 0.475, 23.645], [3.245, 7.158, 25.18], [10.242, 9.602, 25.119], [8.494, 1.592, 23.357], [8.501, -0.156, 14.892], [1.436, 5.887, 19.749], [1.496, 3.057, 24.75], [1.493, 4.313, 23.168], [10.352, 3.106, 16.319], [4.889, 0.43, 17.029], [1.313, 8.489, 18.937], [5.998, 2.464, 11.925], [10.031, 9.435, 16.889], [3.21, 0.25, 21.497], [5.197, 3.699, 17.114], [3.16, 2.958, 21.556], [2.417, 3.015, 13.919], [3.81, 9.488, 16.367], [4.491, 1.23, 15.468], [6.654, 1.208, 17.682], [8.634, 3.579, 11.27], [8.317, 7.813, 20.022], [6.432, 9.658, 16.368], [9.811, 2.086, 14.768], [9.701, 5.84, 10.28], [8.148, 7.524, 15.235], [8.734, 5.216, 13.462], [10.11, 6.727, 19.9], [3.231, 3.709, 17.228], [5.333, 2.505, 20.208], [5.574, 4.29, 15.392], [0.708, 8.106, 17.234], [0.819, 4.093, 13.615], [2.696, 3.592, 19.292], [2.013, 7.799, 15.946], [1.873, 8.859, 12.84], [0.401, 6.708, 13.602], [10.509, 3.024, 20.836], [3.636, 1.653, 17.883], [3.915, 7.404, 16.564], [6.937, 8.934, 14.294], [7.326, 4.746, 12.155], [8.372, 6.216, 16.441], [3.954, 10.14, 14.32]]}, "run_times": ["melt and quench of 2 cells with the learned potential PET-MAD, 64 runs (180 atoms): 2,666 to 7,675 s each on 4 vCPUs (AMD EPYC, Intel Xeon).", "r²SCAN relaxation, 128 runs (180 atoms): 144 to 955 s each on 16 vCPUs (AMD EPYC, Intel Xeon).", "HSE06 single point, 4 runs (180 atoms): 532 to 933 s each on 16 vCPUs (AMD EPYC)."]}